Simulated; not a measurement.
{"material": "A free film of tetragonal (P4₂/nmc) ZrO2 with (100) faces, 8 layers of cations thick, at its crystal's own lattice, with 3 × (O replaced by 2 F) on each face of the cell", "series": ["A free film of tetragonal (P4₂/nmc) ZrO2 with (100) faces, 8 layers of cations thick, at its crystal's own lattice, with both faces ended alike. What changes is the ending.", "A free film of a compound in the phase tetragonal (P4₂/nmc) with (100) faces, 8 layers of cations thick, at its crystal's own lattice, with 3 × (O replaced by 2 F) on each face of the cell. What changes is the compound.", "A free film of ZrO2 with faces that come from the fluorite cube's {110}, 8 layers of cations thick, at its crystal's own lattice, with 3 × (O replaced by 2 F) on each face of the cell. What changes is the phase and its face.", "A free film of tetragonal (P4₂/nmc) ZrO2 with (100) faces, 8 layers of cations thick, at its crystal's own lattice, with n × (O replaced by 2 F) on each face of the cell. What changes is the number n."], "method": "Plane-wave PAW DFT in VASP 6.6.1, with static nuclei and a 600 eV cutoff, on a neutral periodic film of Zr16O26F12 with 14 Å of vacuum and a dipole correction. It was cut from the crystal's r²SCAN+rVV10 structure (indexed on a cell of 3.595, 3.595 and 5.204 Å at 90.0°, 90.0° and 90.0°), with a face of 5.204 × 7.189 Å at 90.0°. Energies are on a 2×1 k-mesh that is shifted off Γ. Levels are on a 2×2 one with Γ, which can miss a band's edge, and so are HSE06's energies, as differences from r²SCAN+rVV10's. One-shot HSE06 is HSE06's energy and levels on r²SCAN+rVV10's orbitals, without self-consistency. There is no vibrational energy, substrate or electrode. The learned potential PET-MAD, with an electrostatic term of ours, relaxed 812 arrangements of a face on 2 cuts of the crystal, with the inside held, and then 96 whole films. It also relaxed 7 starts made from the forms that like films take at another thickness or strain, in a smaller cell or in a like compound. With steps from PET-MAD, r²SCAN+rVV10 relaxed 9 structures, and this is the lowest that keeps the phase. The others ended +0.17, +0.19, +0.32, +0.32, +1.26, +1.29, +2.05 and +2.30 eV from it. One that only DFT keeps may have little or no barrier against leaving its phase. No larger cell was searched, and no other phase unless this film or a like one fell into it. Every atom was free, with no symmetry. The other functionals' values are single points on that structure and on its crystal's. By our own marks, a film keeps its phase if at most a twentieth of its middle layers' bonds break, as few are new, and as vectors they lie within 0.3 Å of the crystal's on average, and keep 40% of the differences between their lengths. A bond that moves by over 1.2 Å counts as broken.", "known_errors": ["We have no measured energy for this sort of ending.", "The crystals' ionisation energies in HSE06, one-shot or self-consistent, against 9 from photoemission on oxides and GaN: 7% off on average (our mark is 10%), and 3 are too large in size; the changes between them are 71% off (mark 50%), and 24 of 27 go the right way. This missed our marks.", "A search with twice the effort, from another seed, found a lower form, by over 0.02 J/m², in 3 of 34 films with an ending or moved ions that keep their phase. The largest gain was 0.09 J/m², or 8% of their mean surface energy.", "The records give the forms so found, but a film with no such start may have missed as much.", "In PBEsol, Quantum ESPRESSO's energies for each area differ from VASP's by 1.1% on average, in 82 of our bare films.", "On average over the 319 of our bare ZrO2 films that had both, one-shot HSE06 differs from self-consistent HSE06 by 0.2% in the energy for each area, +0.05 eV (+0.6%) in the ionisation energy and +0.12 eV (+2.4%) in the gap."], "doubts": ["It was cut through a plane of cations, which left at least one face grooved or stepped, with its outer plane only partly filled. Its layers here are equal groups of cations in order of their heights as cut, and one may span two planes.", "Some of these results are doubtful; see the notes after them."], "thickness_at_the_crystal's_density_nm": 1.44, "r²SCAN+rVV10_phase": "Of the 96 bonds that its middle has as cut, it has broken 0, and it has made 0 new. As vectors they lie 0.06 Å from the crystal's, and have 94% of the differences between their lengths. The coordination there is 6.6. So it keeps its phase.", "energies": {"about": "The film's energy over that of its crystal and the gases, for the area of its two faces, so it's their mean. The cell takes up 12 HF and gives off 6 H2O, as free molecules at 0 K.", "surface_energy_J_per_m2": {"r²SCAN+rVV10": -1.066, "r²SCAN": -1.23, "PBEsol": -1.028, "LDA": -1.126, "one-shot HSE06": -1.115}, "the_compound's_usual_phase": "monoclinic (P2₁/c)", "the_film's_energy_over_that_phase's_crystal_and_the_gases_meV_per_cation": {"r²SCAN+rVV10": -250.2, "r²SCAN": -279.2, "PBEsol": -221.3, "LDA": -274.1, "one-shot HSE06": -228.9}, "its_own_crystal's_part_of_that_meV_per_cation": {"r²SCAN+rVV10": 60.9, "r²SCAN": 79.8, "PBEsol": 78.7, "LDA": 54.7, "one-shot HSE06": 96.6}, "coverage": "8.02 × (O replaced by 2 F) per nm²", "energy_of_the_change_from_the_bare_film_eV": {"for": "each (O replaced by 2 F)", "r²SCAN+rVV10": -2.061, "r²SCAN": -1.979, "PBEsol": -1.729, "LDA": -2.014, "one-shot HSE06": -1.775, "methods_agree_on_the_sign": "yes"}}, "r²SCAN+rVV10_stress": {"about": "The film's stress beyond its crystal's, as the mean of its two faces. It's positive where a face would shrink, and x is along the cell's first axis.", "surface_stress_N_per_m": {"xx": 0.9, "yy": -0.61, "xy": -0.01}}, "levels_eV": {"the_top's_vacuum_over_the_bottom's": {"r²SCAN+rVV10": 0.0, "r²SCAN": 0.0, "PBEsol": 0.0, "LDA": 0.0}, "about_the_edges": "Against the vacuum beside each face. The film's own edges are its last filled and first empty levels, wherever in the film they lie. The crystal's edges are those of the bulk, placed by the mean potential at the middle layers' cations, so they leave out surface states and confinement.", "the_film's_own_edges": {"r²SCAN+rVV10": {"top": {"ionisation_energy": 9.56, "electron_affinity": 4.8}, "bottom": {"ionisation_energy": 9.56, "electron_affinity": 4.8}, "gap": 4.76}, "one-shot HSE06": {"top": {"ionisation_energy": 10.3, "electron_affinity": 4.3}, "bottom": {"ionisation_energy": 10.3, "electron_affinity": 4.3}, "gap": 6.0}}, "the_crystal's_edges": {"r²SCAN+rVV10": {"top": {"ionisation_energy": 9.54, "electron_affinity": 4.96}, "bottom": {"ionisation_energy": 9.54, "electron_affinity": 4.95}, "gap": 4.58}, "one-shot HSE06": {"top": {"ionisation_energy": 10.26, "electron_affinity": 4.47}, "bottom": {"ionisation_energy": 10.26, "electron_affinity": 4.47}, "gap": 5.79}}}, "r²SCAN+rVV10_structure": {"about": "Coordinations are Hoppe's effective ones, with their weighted bond lengths. An anion's charge is Bader's, with its hydrogens'. A face's anions are those down to 1.2 Å under its outer layer of cations.", "space_group_within_0.05_A": "Pma2", "its_cut_leaves_two_like_faces": true, "the_crystal": {"coordination": 6.7, "bond_A": 2.156, "bader_charge_e": 2.69, "anions": ["8 O on 4 cations at 2.23 Å, -1.34 e"]}, "layers_of_cations_from_the_top": {"coordination": [6.5, 7.1, 6.4, 6.7, 6.7, 6.4, 7.1, 6.5], "bond_A": [2.104, 2.16, 2.142, 2.159, 2.16, 2.142, 2.16, 2.104], "bader_charge_e": [2.78, 2.74, 2.68, 2.69, 2.69, 2.68, 2.74, 2.78]}, "each_face's_anions_and_any_foreign_ones_inside": {"top": ["1 F on 1 cation at 1.88 Å, -0.66 e", "4 F on 2 cations at 2.14 Å, -0.74 e", "1 F on 3 cations at 2.35 Å, -0.79 e", "1 O on 3 cations at 2.09 Å, -1.26 e", "2 O on 4 cations at 2.20 Å, -1.34 e"], "bottom": ["1 F on 1 cation at 1.88 Å, -0.66 e", "4 F on 2 cations at 2.14 Å, -0.74 e", "1 F on 3 cations at 2.35 Å, -0.79 e", "1 O on 3 cations at 2.09 Å, -1.26 e", "2 O on 4 cations at 2.20 Å, -1.34 e"]}, "cell_A": [[5.204, 0.0, 0.0], [0.0, 7.189, 0.0], [0.0, 0.0, 31.9]], "fractional_positions": {"F": "0.5004 0.0007 0.7812; 0.8259 0.2025 0.7253; 0.8258 0.7986 0.7253; 0.3232 0.7502 0.7169; 0.3232 0.2509 0.7168; 0.6936 0.5004 0.6720; 0.6934 0.0004 0.3280; 0.3231 0.7509 0.2832; 0.3231 0.2501 0.2831; 0.8256 0.2985 0.2747; 0.8258 0.7025 0.2747; 0.4997 0.5007 0.2188", "Zr": "0.5096 0.0006 0.7222; 0.0101 0.7522 0.6686; 0.0100 0.2489 0.6685; 0.4886 0.5005 0.6132; 0.4993 0.0005 0.6123; 0.9923 0.2517 0.5565; 0.9923 0.7493 0.5565; 0.4924 0.0005 0.5003; 0.4924 0.5005 0.4997; 0.9922 0.2493 0.4435; 0.9922 0.7516 0.4435; 0.4992 0.5004 0.3877; 0.4885 0.0005 0.3867; 0.0099 0.7489 0.3314; 0.0099 0.2521 0.3314; 0.5094 0.5005 0.2778", "O": "0.2147 0.0005 0.6688; 0.7195 0.0006 0.6651; 0.1742 0.5006 0.6609; 0.7946 0.7350 0.6134; 0.7946 0.2660 0.6134; 0.2955 0.2444 0.6119; 0.2956 0.7566 0.6119; 0.1945 0.5004 0.5575; 0.6979 0.0004 0.5568; 0.6880 0.5007 0.5557; 0.1909 0.0006 0.5553; 0.2929 0.7505 0.5000; 0.7934 0.2505 0.5000; 0.7934 0.7505 0.5000; 0.2929 0.2505 0.5000; 0.1908 0.5005 0.4447; 0.6880 0.0007 0.4443; 0.6979 0.5005 0.4432; 0.1944 0.0004 0.4425; 0.2954 0.2566 0.3881; 0.2954 0.7444 0.3881; 0.7945 0.7660 0.3866; 0.7945 0.2350 0.3866; 0.1740 0.0005 0.3391; 0.7194 0.5006 0.3349; 0.2146 0.5005 0.3312"}}, "notes_on_the_results": {"doubts": ["It lies on another cut of the crystal than the one that breaks the fewest bonds, on which it ended higher or left its phase. Like films may lie on either cut, and a difference between them can be mainly due to that.", "The bare film leaves this phase, so the energy of the change from it includes that, and is only rough. "]}, "run_times": ["a crystal's r²SCAN+rVV10 relaxation in VASP, with steps from PET-MAD, 2 runs (12 atoms): 274 to 305 s each on 16 vCPUs (AMD EPYC).", "a search of the faces with the learned potential PET-MAD, 6 runs (48 to 54 atoms): 144 to 466 s each on 16 vCPUs (AMD EPYC, Intel Xeon).", "a film's r²SCAN+rVV10 relaxation in VASP, with steps from PET-MAD, 19 runs (48 to 54 atoms): 285 to 2,231 s each on 16 vCPUs (AMD EPYC, Intel Xeon).", "relaxations with the learned potential PET-MAD, 6 runs (48 to 54 atoms): 36 to 116 s each on 8 vCPUs (AMD EPYC, Intel Xeon).", "a film's single points in VASP, in r²SCAN+rVV10, r²SCAN, PBEsol and the LDA, with Bader's charges by critic2, 2 runs (48 to 54 atoms): 654 to 824 s each on 16 vCPUs (AMD EPYC, Intel Xeon).", "a film's one-shot HSE06 single point in VASP, after one in r²SCAN+rVV10, 2 runs (48 to 54 atoms): 587 to 1,126 s each on 16 vCPUs (AMD EPYC, Intel Xeon).", "a crystal's single points in VASP, in r²SCAN+rVV10, r²SCAN, PBEsol and the LDA, with Bader's charges by critic2 (12 atoms): 193 s on 8 vCPUs (AMD EPYC).", "a crystal's one-shot HSE06 single point in VASP, after one in r²SCAN+rVV10, 3 runs (12 atoms): 183 to 250 s each on 8 vCPUs (AMD EPYC).", "a crystal's single points in VASP, in r²SCAN+rVV10, r²SCAN, PBEsol and the LDA, with Bader's charges by critic2, 2 runs (12 atoms): 155 to 179 s each on 16 vCPUs (AMD EPYC).", "a film's HSE06 single point in VASP, after one in r²SCAN+rVV10 (48 atoms): 3,158 s on 32 vCPUs (AMD EPYC).", "a crystal's HSE06 single point in VASP, after one in r²SCAN+rVV10 (12 atoms): 925 s on 32 vCPUs (AMD EPYC).", "a molecule's r²SCAN+rVV10 relaxation in VASP, and its single points in the other functionals, 2 runs (2 to 3 atoms): 457 to 496 s each on 16 vCPUs (AMD EPYC)."]}